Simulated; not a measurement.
{"formula": "Pb5(PO4)3I", "space_group": "P6_3/m", "property": "infrared spectrum", "method": {"name": "r²SCAN, from the harmonic vibrations at Γ and the Born charges", "program": "dft", "known_error": "In our tests of r²SCAN on 200 measured infrared and Raman lines of 41 crystals, half of the frequencies were within 1.6% and nine in ten within 7%, soft ones worst, but no intensity was compared with a measurement."}, "notes": ["By symmetry, the optical modes are 12Ag + 8E1g + 12E2g, seen in Raman spectra alone; 8Au + 12E1u, seen in infrared spectra alone; and 8Bg + 13Bu + 9E2u, seen in neither.", "Only a few kinds of bond are examined in naming a mode's motion, so it may also stretch others.", "The lines are at their harmonic, transverse frequencies, and a negative one is imaginary. Stability away from Γ wasn't calculated. Intensities are areas, averaged over directions and for a mole of the formula as it's written. A relative one has the largest as 100, and is null where symmetry forbids the line. Brackets give the direction of the field that is absorbed. Only the main shares of the kinetic energy are given.", "The values leave out spin–orbit coupling.", "The remaining notes are on the crystal's structure and ground state.", "The gap in r²SCAN is typically 20 to 30% too narrow, by our tests.", "With spin–orbit coupling a gap in r²SCAN is usually too narrow, so it needn't be nearer the real one than the gap without."], "caution": "Some of these results are doubtful; see the notes after them.", "values": {"infrared_active_lines": 20, "strongest_line_cm-1": null, "as_calculated_for_the_unstable_structure": {"strongest_line_cm-1": 1043, "its_intensity_km_per_mol": 3593, "total_intensity_km_per_mol": 17575, "highest_polar_longitudinal_frequency_cm-1": 1087, "lines": [{"frequency_cm-1": -62, "symmetry": "Au (∥ c)", "relative_intensity": 18, "raman_active": false, "kinetic_energy": "O 52%, Pb 36%", "motion": "stretches Pb–O"}, {"frequency_cm-1": -31, "symmetry": "E1g", "relative_intensity": null, "raman_active": true, "kinetic_energy": "Pb 74%, O 23%"}, {"frequency_cm-1": -26, "symmetry": "E2u", "relative_intensity": null, "raman_active": false, "kinetic_energy": "Pb 69%, O 16%"}, {"frequency_cm-1": 35, "symmetry": "E1g", "relative_intensity": null, "raman_active": true, "kinetic_energy": "Pb 78%, O 18%"}, {"frequency_cm-1": 36, "symmetry": "Bg", "relative_intensity": null, "raman_active": false, "kinetic_energy": "Pb 95%"}, {"frequency_cm-1": 38, "symmetry": "E1u (⊥ c)", "relative_intensity": 2, "raman_active": false, "kinetic_energy": "Pb 71%, I 21%"}, {"frequency_cm-1": 41, "symmetry": "E2g", "relative_intensity": null, "raman_active": true, "kinetic_energy": "Pb 96%"}, {"frequency_cm-1": 44, "symmetry": "Ag", "relative_intensity": null, "raman_active": true, "kinetic_energy": "Pb 94%"}, {"frequency_cm-1": 48, "symmetry": "Bu", "relative_intensity": null, "raman_active": false, "kinetic_energy": "Pb 81%"}, {"frequency_cm-1": 53, "symmetry": "Au (∥ c)", "relative_intensity": 9, "raman_active": false, "kinetic_energy": "Pb 73%, O 17%"}, {"frequency_cm-1": 53, "symmetry": "E2u", "relative_intensity": null, "raman_active": false, "kinetic_energy": "Pb 76%, I 18%"}, {"frequency_cm-1": 56, "symmetry": "Bg", "relative_intensity": null, "raman_active": false, "kinetic_energy": "Pb 78%, O 21%"}, {"frequency_cm-1": 61, "symmetry": "E2u", "relative_intensity": null, "raman_active": false, "kinetic_energy": "Pb 48%, O 27%, I 22%"}, {"frequency_cm-1": 62, "symmetry": "E2g", "relative_intensity": null, "raman_active": true, "kinetic_energy": "Pb 93%"}, {"frequency_cm-1": 68, "symmetry": "E1u (⊥ c)", "relative_intensity": 11, "raman_active": false, "kinetic_energy": "Pb 68%, O 19%"}, {"frequency_cm-1": 69, "symmetry": "Au (∥ c)", "relative_intensity": 0, "raman_active": false, "kinetic_energy": "I 84%"}, {"frequency_cm-1": 69, "symmetry": "E1g", "relative_intensity": null, "raman_active": true, "kinetic_energy": "O 44%, Pb 39%, P 16%"}, {"frequency_cm-1": 72, "symmetry": "Bu", "relative_intensity": null, "raman_active": false, "kinetic_energy": "Pb 84%"}, {"frequency_cm-1": 89, "symmetry": "Ag", "relative_intensity": null, "raman_active": true, "kinetic_energy": "Pb 80%, O 16%"}, {"frequency_cm-1": 95, "symmetry": "E1u (⊥ c)", "relative_intensity": 4, "raman_active": false, "kinetic_energy": "I 51%, Pb 47%"}, {"frequency_cm-1": 97, "symmetry": "Bu", "relative_intensity": null, "raman_active": false, "kinetic_energy": "O 55%, Pb 30%"}, {"frequency_cm-1": 101, "symmetry": "E2g", "relative_intensity": null, "raman_active": true, "kinetic_energy": "Pb 74%, O 22%"}, {"frequency_cm-1": 105, "symmetry": "E2u", "relative_intensity": null, "raman_active": false, "kinetic_energy": "I 42%, O 41%, P 15%"}, {"frequency_cm-1": 108, "symmetry": "Ag", "relative_intensity": null, "raman_active": true, "kinetic_energy": "Pb 98%"}, {"frequency_cm-1": 109, "symmetry": "Bg", "relative_intensity": null, "raman_active": false, "kinetic_energy": "O 79%, Pb 21%", "motion": "turns PO₄ groups"}, {"frequency_cm-1": 109, "symmetry": "E1g", "relative_intensity": null, "raman_active": true, "kinetic_energy": "O 88%", "motion": "turns PO₄ groups"}, {"frequency_cm-1": 110, "symmetry": "E1u (⊥ c)", "relative_intensity": 36, "raman_active": false, "kinetic_energy": "O 51%, Pb 30%"}, {"frequency_cm-1": 114, "symmetry": "E2g", "relative_intensity": null, "raman_active": true, "kinetic_energy": "O 70%, P 16%", "motion": "shifts PO₄ groups"}, {"frequency_cm-1": 121, "symmetry": "Bu", "relative_intensity": null, "raman_active": false, "kinetic_energy": "Pb 77%, I 21%"}, {"frequency_cm-1": 121, "symmetry": "Ag", "relative_intensity": null, "raman_active": true, "kinetic_energy": "O 75%, P 19%", "motion": "shifts PO₄ groups"}, {"frequency_cm-1": 127, "symmetry": "Au (∥ c)", "relative_intensity": 9, "raman_active": false, "kinetic_energy": "O 86%", "motion": "turns PO₄ groups"}, {"frequency_cm-1": 135, "symmetry": "Bu", "relative_intensity": null, "raman_active": false, "kinetic_energy": "I 71%, Pb 23%"}, {"frequency_cm-1": 137, "symmetry": "E1u (⊥ c)", "relative_intensity": 4, "raman_active": false, "kinetic_energy": "O 73%, P 18%", "motion": "shifts PO₄ groups"}, {"frequency_cm-1": 141, "symmetry": "Bg", "relative_intensity": null, "raman_active": false, "kinetic_energy": "O 80%, P 16%", "motion": "stretches Pb–O"}, {"frequency_cm-1": 148, "symmetry": "E2u", "relative_intensity": null, "raman_active": false, "kinetic_energy": "O 90%", "motion": "turns PO₄ groups"}, {"frequency_cm-1": 149, "symmetry": "E2g", "relative_intensity": null, "raman_active": true, "kinetic_energy": "O 64%, P 20%, Pb 16%", "motion": "shifts PO₄ groups"}, {"frequency_cm-1": 151, "symmetry": "Au (∥ c)", "relative_intensity": 0, "raman_active": false, "kinetic_energy": "O 94%", "motion": "turns PO₄ groups"}, {"frequency_cm-1": 154, "symmetry": "Ag", "relative_intensity": null, "raman_active": true, "kinetic_energy": "O 58%, P 23%, Pb 19%", "motion": "shifts PO₄ groups"}, {"frequency_cm-1": 164, "symmetry": "E1g", "relative_intensity": null, "raman_active": true, "kinetic_energy": "O 94%", "motion": "turns PO₄ groups"}, {"frequency_cm-1": 178, "symmetry": "E2u", "relative_intensity": null, "raman_active": false, "kinetic_energy": "O 89%", "motion": "turns PO₄ groups"}, {"frequency_cm-1": 188, "symmetry": "Bg", "relative_intensity": null, "raman_active": false, "kinetic_energy": "O 79%, P 19%", "motion": "stretches Pb–O"}, {"frequency_cm-1": 193, "symmetry": "Bu", "relative_intensity": null, "raman_active": false, "kinetic_energy": "O 72%, P 26%", "motion": "shifts PO₄ groups"}, {"frequency_cm-1": 205, "symmetry": "Ag", "relative_intensity": null, "raman_active": true, "kinetic_energy": "O 86%", "motion": "turns PO₄ groups"}, {"frequency_cm-1": 213, "symmetry": "E2g", "relative_intensity": null, "raman_active": true, "kinetic_energy": "O 75%, P 19%", "motion": "shifts PO₄ groups"}, {"frequency_cm-1": 219, "symmetry": "E1u (⊥ c)", "relative_intensity": 22, "raman_active": false, "kinetic_energy": "O 75%", "motion": "stretches Pb–O"}, {"frequency_cm-1": 224, "symmetry": "Bu", "relative_intensity": null, "raman_active": false, "kinetic_energy": "O 77%, P 21%", "motion": "shifts PO₄ groups"}, {"frequency_cm-1": 375, "symmetry": "E2u", "relative_intensity": null, "raman_active": false, "kinetic_energy": "O 100%", "motion": "bends PO₄ groups"}, {"frequency_cm-1": 381, "symmetry": "E1g", "relative_intensity": null, "raman_active": true, "kinetic_energy": "O 100%", "motion": "bends PO₄ groups"}, {"frequency_cm-1": 381, "symmetry": "Bg", "relative_intensity": null, "raman_active": false, "kinetic_energy": "O 100%", "motion": "bends PO₄ groups"}, {"frequency_cm-1": 413, "symmetry": "E2g", "relative_intensity": null, "raman_active": true, "kinetic_energy": "O 99%", "motion": "bends PO₄ groups"}, {"frequency_cm-1": 414, "symmetry": "Ag", "relative_intensity": null, "raman_active": true, "kinetic_energy": "O 98%", "motion": "bends PO₄ groups"}, {"frequency_cm-1": 415, "symmetry": "E1u (⊥ c)", "relative_intensity": 2, "raman_active": false, "kinetic_energy": "O 99%", "motion": "bends PO₄ groups"}, {"frequency_cm-1": 419, "symmetry": "Au (∥ c)", "relative_intensity": 0, "raman_active": false, "kinetic_energy": "O 100%", "motion": "bends PO₄ groups"}, {"frequency_cm-1": 429, "symmetry": "Bu", "relative_intensity": null, "raman_active": false, "kinetic_energy": "O 97%", "motion": "bends PO₄ groups"}, {"frequency_cm-1": 527, "symmetry": "E2u", "relative_intensity": null, "raman_active": false, "kinetic_energy": "O 76%, P 24%", "motion": "bends PO₄ groups"}, {"frequency_cm-1": 528, "symmetry": "Au (∥ c)", "relative_intensity": 13, "raman_active": false, "kinetic_energy": "O 75%, P 25%", "motion": "bends PO₄ groups"}, {"frequency_cm-1": 534, "symmetry": "E1u (⊥ c)", "relative_intensity": 17, "raman_active": false, "kinetic_energy": "O 71%, P 28%", "motion": "bends PO₄ groups"}, {"frequency_cm-1": 535, "symmetry": "E2g", "relative_intensity": null, "raman_active": true, "kinetic_energy": "O 70%, P 30%", "motion": "bends PO₄ groups"}, {"frequency_cm-1": 537, "symmetry": "Bu", "relative_intensity": null, "raman_active": false, "kinetic_energy": "O 70%, P 30%", "motion": "bends PO₄ groups"}, {"frequency_cm-1": 541, "symmetry": "Ag", "relative_intensity": null, "raman_active": true, "kinetic_energy": "O 73%, P 27%", "motion": "bends PO₄ groups"}, {"frequency_cm-1": 543, "symmetry": "E1g", "relative_intensity": null, "raman_active": true, "kinetic_energy": "O 76%, P 23%", "motion": "bends PO₄ groups"}, {"frequency_cm-1": 556, "symmetry": "Bg", "relative_intensity": null, "raman_active": false, "kinetic_energy": "O 82%, P 18%", "motion": "bends PO₄ groups"}, {"frequency_cm-1": 566, "symmetry": "E1u (⊥ c)", "relative_intensity": 23, "raman_active": false, "kinetic_energy": "O 76%, P 24%", "motion": "bends PO₄ groups"}, {"frequency_cm-1": 571, "symmetry": "Bu", "relative_intensity": null, "raman_active": false, "kinetic_energy": "O 84%, P 16%", "motion": "bends PO₄ groups"}, {"frequency_cm-1": 573, "symmetry": "E2g", "relative_intensity": null, "raman_active": true, "kinetic_energy": "O 79%, P 21%", "motion": "bends PO₄ groups"}, {"frequency_cm-1": 575, "symmetry": "Ag", "relative_intensity": null, "raman_active": true, "kinetic_energy": "O 76%, P 23%", "motion": "bends PO₄ groups"}, {"frequency_cm-1": 885, "symmetry": "Ag", "relative_intensity": null, "raman_active": true, "kinetic_energy": "O 72%, P 28%", "motion": "stretches P–O"}, {"frequency_cm-1": 887, "symmetry": "Bu", "relative_intensity": null, "raman_active": false, "kinetic_energy": "O 78%, P 22%", "motion": "stretches P–O"}, {"frequency_cm-1": 892, "symmetry": "E2g", "relative_intensity": null, "raman_active": true, "kinetic_energy": "O 74%, P 26%", "motion": "stretches P–O"}, {"frequency_cm-1": 899, "symmetry": "E1u (⊥ c)", "relative_intensity": 62, "raman_active": false, "kinetic_energy": "O 80%, P 20%", "motion": "stretches P–O"}, {"frequency_cm-1": 937, "symmetry": "E2g", "relative_intensity": null, "raman_active": true, "kinetic_energy": "O 85%, P 15%", "motion": "stretches P–O"}, {"frequency_cm-1": 938, "symmetry": "Ag", "relative_intensity": null, "raman_active": true, "kinetic_energy": "O 85%", "motion": "stretches P–O"}, {"frequency_cm-1": 940, "symmetry": "E1u (⊥ c)", "relative_intensity": 76, "raman_active": false, "kinetic_energy": "O 78%, P 22%", "motion": "stretches P–O"}, {"frequency_cm-1": 942, "symmetry": "Bu", "relative_intensity": null, "raman_active": false, "kinetic_energy": "O 79%, P 21%", "motion": "stretches P–O"}, {"frequency_cm-1": 979, "symmetry": "E2u", "relative_intensity": null, "raman_active": false, "kinetic_energy": "O 56%, P 44%", "motion": "stretches P–O antisymmetrically"}, {"frequency_cm-1": 987, "symmetry": "Au (∥ c)", "relative_intensity": 80, "raman_active": false, "kinetic_energy": "O 57%, P 43%", "motion": "stretches P–O antisymmetrically"}, {"frequency_cm-1": 987, "symmetry": "E1g", "relative_intensity": null, "raman_active": true, "kinetic_energy": "O 56%, P 44%", "motion": "stretches P–O antisymmetrically"}, {"frequency_cm-1": 988, "symmetry": "Bg", "relative_intensity": null, "raman_active": false, "kinetic_energy": "O 55%, P 45%", "motion": "stretches P–O antisymmetrically"}, {"frequency_cm-1": 1040, "symmetry": "E2g", "relative_intensity": null, "raman_active": true, "kinetic_energy": "O 54%, P 46%", "motion": "stretches P–O antisymmetrically"}, {"frequency_cm-1": 1043, "symmetry": "E1u (⊥ c)", "relative_intensity": 100, "raman_active": false, "kinetic_energy": "O 54%, P 46%", "motion": "stretches P–O antisymmetrically"}, {"frequency_cm-1": 1049, "symmetry": "Ag", "relative_intensity": null, "raman_active": true, "kinetic_energy": "O 55%, P 45%", "motion": "stretches P–O antisymmetrically"}, {"frequency_cm-1": 1095, "symmetry": "Bu", "relative_intensity": null, "raman_active": false, "kinetic_energy": "O 55%, P 45%", "motion": "stretches P–O antisymmetrically"}]}}, "structure": {"cell": {"a": 10.301, "c": 7.357}, "sites": [["Pb", "4f", "1/3", "2/3", 0.0069], ["Pb", "6h", 0.2766, 0.0157, 0.25], ["P", "6h", 0.4186, 0.3746, 0.25], ["O", "6h", 0.1236, 0.6345, 0.25], ["O", "6h", 0.5411, 0.1367, 0.25], ["O", "12i", 0.0967, 0.3692, 0.5801], ["I", "2b", 0, 0, 0]], "relaxed_in": "r²SCAN", "starting_structure": "a calculated one from the Materials Project"}, "ground_state": {"method": "r²SCAN", "program": "dft", "energy_above_hull_meV_per_atom": 19, "magnetic_order": "none"}, "notes_on_the_results": {"notes": ["The second strongest line, at 987 cm⁻¹, is 80% as strong as the strongest, so a small error could make them change places. No line or strength counts as a value, since the structure is unstable.", "The Born charges, as means over directions and each element's atoms, are 3.52 for Pb, 3.77 for P, −2.26 for O and −1.77 for I. A line's dipole needn't follow from the mean Born charges, since their principal values run from 2.85 to 4.12 for Pb and from −3.59 to −1.44 for O.", "An imaginary frequency means that in r²SCAN the crystal would distort along that vibration. Moving the atoms along the vibration at 62i cm⁻¹ would lower the space group to P6_3.", "The remaining notes are on the crystal's structure and ground state.", "The ground state's band edges weren't searched for again with spin–orbit coupling, so its gap with that may be too wide."]}, "run_times": {"this_property": ["r²SCAN DFPT Γ-point phonons, permittivity and Born charges with their ground state (42 atoms, 36 k-points, further k-points of its own for the field's response): 13 s on one H100 GPU."]}}